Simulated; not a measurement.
{"formula": "Ag2Te2O7", "space_group": "Imma", "property": "surface energy and work function", "of": {"face": "(1 0 1)", "terminations": ["2 O, with 2 O at 0.46 Å and AgTe3 at 1.14 Å beneath it as cut", "2 O, with O at 0.34 Å beneath it as cut"]}, "method": {"name": "r²SCAN on a slab", "program": "dft", "known_error": "In our r²SCAN tests, work functions were 0.2 eV too low on average and up to 0.7 (37 faces of 16 crystals), and five elements' mean surface energies within 21% of measurement; compounds' are untested."}, "notes": ["The surface stress is rough: in our test on one face of a metal, it went from 0.8 to 1.9 N/m with the mesh and the thickness.", "The cut breaks 18.6 Ag–O (2.31 to 2.81 Å) and 5.6 Te–O (1.95 to 2.00 Å) bonds per nm², for the two new faces together.", "The slab's two sides differ, so its energy and stress are their means, and any pair of numbers is in the order of the terminations.", "The slab is bare and stoichiometric. A learned potential (PET-OMat) chose its cut and starting positions, from which r²SCAN relaxed it, with its middle held. A reconstruction may have been missed, and no other thickness was tried.", "The values leave out spin–orbit coupling.", "The remaining notes are on the crystal's structure and ground state.", "r²SCAN puts Cu's and Ag's filled d levels too high, so such a compound's gap is typically 0.8 to 1.5 eV too narrow, and can close."], "caution": "Some of these results are doubtful; see the notes after them.", "structure": {"cell": {"a": 7.299, "b": 10.229, "c": 7.578}, "sites": [["Ag", "4a", 0, 0, 0], ["Ag", "4c", 0.25, 0.25, 0.25], ["Te", "4b", 0, 0, 0.5], ["Te", "4d", 0.25, 0.25, 0.75], ["O", "4e", 0, 0.25, 0.8394], ["O", "8h", 0, 0.0837, 0.2826], ["O", "16j", 0.2023, 0.1205, 0.5731]], "relaxed_in": "r²SCAN", "starting_structure": "a calculated one from the Materials Project", "slab": {"atoms": 44, "thickness_A": 10.5, "surface_cell": {"a": 7.34, "b": 7.34, "gamma": 88.4}}}, "values": {"mean_surface_energy_J_per_m2": 1.03, "work_function_eV": [6.05, 6.71], "mean_tensile_surface_stress_averaged_over_directions_N_per_m": 1.6, "outer_atoms_move_out_from_slab_middle_A": [{"O": 0.13}, {"O": -0.1}]}, "ground_state": {"method": "r²SCAN", "program": "dft", "energy_above_hull_meV_per_atom": 0, "magnetic_order": "none"}, "notes_on_the_results": {"notes": ["Relaxing moves Ag atoms by up to 2.2 Å, so the values are of a face that has rearranged, and may no longer end as it was cut.", "Another cut of this face gives 1.0 J/m², as the mean of its two sides.", "The remaining notes are on the crystal's structure and ground state.", "Spin–orbit coupling takes the ground state's density of states at the Fermi level from 0.09 to 0.04 per eV per atom."]}, "run_times": {"this_property": ["The learned potential PET-OMat, first guess at the structure, which DFT may not use (22 atoms): 9 s on 4 vCPUs (AMD EPYC).", "The learned potential PET-OMat, screening and relaxations of candidate slabs, 3 runs (at most 112 atoms): from 5.3 min (1 face) to 17 min (13 faces) on 16 vCPUs (AMD EPYC), summing to 31 min.", "r²SCAN relaxation in a fixed cell, 7 runs (cell with vacuum): from 1.8 min (44 atoms, 25 k-points, 7 steps) to 10 min (88 atoms, 15 k-points, 13 steps) on 16 vCPUs (Intel Xeon), summing to 41 min.", "r²SCAN single point, 13 runs: from 24 s (22 atoms, 704 k-points) to 10 min (88 atoms, 40 k-points, cell with vacuum) on 16 vCPUs, summing to 52 min.", "Together these used 33 vCPU-hours.", "These runs were for 7 cuts of its faces together."]}}